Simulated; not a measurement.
{"material": "I4/mcm Mo₅Si₃(100) on Fd-3m MgCu₂(100)", "family": "joints between two conductors", "design": {"substrate": "MgCu2", "film": "Mo5Si3", "fit": 1}, "method": "One abrupt interface between two stoichiometric slabs in vacuum, at 0 K, with the film strained to the substrate. Indices are on the axes of each space group's standard setting. Each crystal was relaxed beforehand in r²SCAN+rVV10 in VASP. The learned potential PET-MAD ranked its faces and endings, and with D3 chose the arrangement, and but for magnetic metals and some other magnets set the film's thinning and inner displacements and each slab's far face, which DFT holds as they are. r²SCAN+rVV10 in our DFT code (PAW, 480 eV, dipole correction) relaxed up to 6 Å on each side of the interface, and the same atoms of each slab alone, for up to three pairs of endings. The values are those of the pair with the highest work of separation less the cost of its two cuts, which is the potential's less what the bare slabs gain in DFT.", "check_against_measurements": {"summary": "The works were compared with published values for 30 pairs. The 6 pairs of solid elements, whose values rest on estimated surface energies, were 0.27 J/m² off (root mean square), but the 24 of a metal on a carbide, nitride or boride, mostly measured as liquid drops and then raised by 28% (the median by which the solid metals' calculated surface energies exceed their liquids' measured surface tensions), were 1.3 J/m² too high on average, and their differences hardly beat predicting none (1.15 against 1.26 J/m²). The work functions of 41 faces, nearly all of elements, were 0.31 eV off, and 0.11 eV too low on average. Works between other compounds, and the distance, are unchecked. About a fifth of the library was added after this comparison: most of its magnets, ordered alloys and semimetals, every crystal of over 24 atoms, and those with Pr, Nd or a noble gas.", "properties": {"work of separation": {"bar": "missed, with an error in a change of 1.18 J/m², against a bar of 0.45 and 1.44 for predicting no change", "least_change_taken_as_resolved": "1.45 J/m²"}, "contact potential": {"bar": "missed, with an error in a change of 0.41 eV, against a bar of 0.30 and 0.82 for predicting no change", "least_change_taken_as_resolved": "0.45 eV"}}}, "warnings": ["Nothing tests how far the two crystals would react in time, or whether this interface could be grown. Other faces, endings or oxygen contents can give very different values."], "caution": "Some of these results are doubtful; see the notes after them.", "substrate": {"formula": "MgCu2", "space_group": "Fd-3m", "lattice_lengths_A": [6.94, 6.94, 6.94], "face": "(100)", "cells_in_the_ending": 1, "outer_planes_before_relaxing": "Cu₂, Mg at 0.9 Å, Cu₂ at 1.7 Å, Mg at 2.6 Å", "on_the_relaxed_bare_face": "each element's outermost atom lies at a depth of 0.0 Å for Cu and 0.6 Å for Mg", "bare_work_function_eV": 4.29}, "film": {"formula": "Mo5Si3", "space_group": "I4/mcm", "lattice_lengths_A": [9.634, 9.634, 4.892], "face": "(100)", "cells_in_the_ending": 1, "outer_planes_before_relaxing": "Mo₂, Si₂ at 1.0 Å, Mo₂ at 1.9 Å, Mo₂Si₂ at 2.7 Å", "on_the_relaxed_bare_face": "each element's outermost atom lies at a depth of 0.0 Å for Mo and 0.5 Å for Si", "note": "The lattice lengths are the unstrained crystal's, and the bare levels the strained film's.", "bare_work_function_eV": 4.2}, "fit": "1 cell of Mo₅Si₃(100) on 2 of MgCu₂(100), with [001] along [011], in 48.2 Å² and 90 atoms; the film is strained by +1.9% and +0.3% in the plane and −0.5% along its normal", "values": {"work_of_separation_J_per_m2": 3.26, "shortest_distance_across_A": 2.18, "contact_potential_eV": -0.1}, "standard_errors": {}, "definitions": {"work_of_separation_J_per_m2": "The energy to part the interface into two relaxed slabs, with the film still strained.", "shortest_distance_across_A": "The shortest distance between an atom of the substrate and one of the film.", "contact_potential_eV": "The film's work function less the substrate's, on the bare faces that join."}, "search": ["the learned potential PET-MAD, with D3's dispersion, relaxed 48 placings of 6 pairs of endings, and has a work of separation of 3.59 J/m² for this one", "MgCu₂ ends, before relaxing and in one cell of its face, in Cu₂, Mg at 0.9 Å, Cu₂ at 1.7 Å, Mg at 2.6 Å", "Mo₅Si₃ ends, before relaxing and in one cell of its face, in Mo₂, Si₂ at 1.0 Å, Mo₂ at 1.9 Å, Mo₂Si₂ at 2.7 Å"], "other_endings": ["in the same DFT with Mo₅Si₃ ending in Mo₂, Mo₂Si₂ at 0.7 Å, Mo₂ at 1.5 Å, Si₂ at 2.4 Å, which ranks 0.13 J/m² behind: contact potential +0.04 eV and work of separation 3.35 J/m², with a bare work function of 4.33 eV for Mo₅Si₃ and Mo–Cu nearest across (its joined cell's furthest atom, of Cu, moved 0.58 Å)", "in the same DFT with Mo₅Si₃ ending in Si₂, Mo₂ at 0.5 Å, Mo₂ at 1.0 Å, Si₂ at 1.6 Å, which ranks 0.36 J/m² behind: contact potential +0.31 eV and work of separation 3.16 J/m², with a bare work function of 4.60 eV for Mo₅Si₃ and Si–Cu nearest across (its joined cell's furthest atom, of Cu, moved 1.70 Å; less sure, for a rearranged joined cell)"], "bonding": "shortest distance across 2.18 Å (Si–Cu, the film's atom first); contacts within 1.17 times their covalent radii and 0.7 Å of both atoms' shortest: Si–Cu 10.4 per nm² at 2.18–2.63 Å, Mo–Cu 20.8 per nm² at 2.56–3.10 Å, Si–Mg 6.2 per nm² at 2.68–2.81 Å, Mo–Mg 8.3 per nm² at 2.86–3.29 Å", "structure": {"cell_A": [[4.907, 0.0, 0.0], [0.0, 9.814, 0.0], [0.0, 0.0, 40.32]], "symbols": "Mg Cu Cu Mg Cu Cu Mg Cu Cu Mg Cu Cu Mg Cu Cu Mg Cu Cu Mg Cu Cu Mg Cu Cu Mg Cu Cu Mg Cu Cu Mg Cu Cu Mg Cu Cu Mg Cu Cu Mg Cu Cu Mo Mo Si Si Mo Mo Mo Mo Si Si Mo Mo Si Si Mo Mo Mo Mo Si Si Mo Mo Mo Mo Si Si Mo Mo Si Si Mo Mo Mo Mo Si Si Mo Mo Mo Mo Si Si Mo Mo Si Si Mo Mo", "substrate_atoms": 42, "positions_from_the_learned_potential_A": [[2.45, 9.81, 7.2], [0.0, 3.66, 7.96], [0.0, 1.24, 7.96], [2.45, 2.45, 8.83], [3.68, 9.81, 9.66], [1.22, 9.81, 9.67], [4.9, 2.45, 10.54], [2.45, 1.22, 11.39], [2.45, 3.68, 11.39], [4.91, 9.81, 12.26], [1.23, 2.45, 13.1], [3.68, 2.45, 13.1], [2.46, 0.08, 13.97], [4.9, 3.68, 14.85], [0.04, 1.26, 14.93], [2.48, 2.51, 15.8], [3.7, 9.81, 16.59], [1.3, 9.66, 16.57], [0.16, 0.23, 18.9], [2.45, 1.32, 18.13], [0.06, 2.6, 17.26], [2.45, 4.9, 7.2], [0.0, 8.57, 7.96], [0.0, 6.15, 7.96], [2.45, 7.36, 8.83], [3.68, 4.9, 9.66], [1.22, 4.9, 9.67], [4.9, 7.36, 10.54], [2.45, 6.13, 11.39], [2.45, 8.59, 11.39], [4.91, 4.91, 12.26], [1.23, 7.36, 13.1], [3.68, 7.36, 13.1], [2.46, 4.87, 13.94], [4.88, 8.62, 14.8], [4.89, 6.14, 14.81], [2.4, 7.38, 15.43], [3.68, 4.99, 16.57], [1.28, 4.91, 16.48], [4.61, 7.51, 17.34], [2.08, 6.81, 17.84], [2.69, 8.79, 19.21], [2.75, 5.17, 33.12], [0.3, 3.79, 33.12], [0.3, 6.21, 32.5], [2.75, 2.75, 32.5], [0.3, 1.84, 31.49], [2.75, 7.11, 31.49], [3.98, 4.48, 30.79], [1.52, 4.48, 30.79], [3.97, 9.38, 31.03], [1.52, 9.38, 31.03], [0.3, 7.21, 30.14], [2.75, 1.75, 30.14], [0.3, 2.81, 29.18], [2.75, 6.14, 29.18], [0.29, 0.26, 28.73], [2.75, 8.69, 28.74], [2.75, 3.7, 28.19], [0.3, 5.25, 28.19], [2.75, 1.23, 27.66], [0.3, 7.71, 27.66], [2.75, 6.67, 26.79], [0.3, 2.28, 26.79], [1.52, 9.38, 26.06], [3.98, 9.38, 26.06], [1.52, 4.47, 26.06], [3.98, 4.47, 26.06], [2.75, 2.28, 25.33], [0.3, 6.67, 25.33], [2.75, 7.74, 24.47], [0.3, 1.22, 24.45], [2.75, 5.25, 23.91], [0.3, 3.71, 23.93], [0.31, 8.63, 23.43], [2.75, 0.3, 23.42], [0.3, 6.14, 22.88], [2.73, 2.8, 22.93], [0.29, 1.74, 21.97], [2.76, 7.19, 22.03], [3.98, 4.43, 21.35], [1.53, 4.45, 21.33], [3.97, 9.36, 21.25], [1.52, 9.38, 21.24], [0.33, 7.18, 20.51], [2.75, 1.79, 20.61], [0.3, 2.79, 19.66], [2.85, 6.13, 19.79], [2.67, 3.81, 18.74], [0.24, 5.11, 18.83]], "relaxed_positions_A": [[2.45, 9.81, 7.2], [0.0, 3.66, 7.96], [0.0, 1.24, 7.96], [2.45, 2.45, 8.83], [3.68, 9.81, 9.66], [1.22, 9.81, 9.67], [4.9, 2.45, 10.54], [2.45, 1.22, 11.39], [2.45, 3.68, 11.39], [4.91, 9.81, 12.26], [1.23, 2.45, 13.1], [3.68, 2.45, 13.1], [2.46, 0.1, 13.97], [4.91, 3.68, 14.87], [0.02, 1.25, 14.91], [2.51, 2.51, 15.87], [3.69, 9.79, 16.59], [1.28, 9.75, 16.56], [0.12, 0.24, 18.94], [2.48, 1.27, 18.19], [0.1, 2.66, 17.34], [2.45, 4.9, 7.2], [0.0, 8.57, 7.96], [0.0, 6.15, 7.96], [2.45, 7.36, 8.83], [3.68, 4.9, 9.66], [1.22, 4.9, 9.67], [4.9, 7.36, 10.54], [2.45, 6.13, 11.39], [2.45, 8.59, 11.39], [4.91, 4.91, 12.26], [1.23, 7.36, 13.1], [3.68, 7.36, 13.1], [2.46, 4.86, 13.98], [4.9, 8.62, 14.8], [4.91, 6.12, 14.83], [2.44, 7.42, 15.47], [3.73, 4.95, 16.63], [1.29, 4.87, 16.54], [4.79, 7.51, 17.36], [2.29, 6.63, 17.83], [2.66, 8.7, 19.29], [2.71, 5.16, 33.2], [0.26, 3.78, 33.2], [0.26, 6.2, 32.58], [2.71, 2.74, 32.58], [0.26, 1.84, 31.56], [2.71, 7.11, 31.56], [3.94, 4.47, 30.86], [1.48, 4.47, 30.86], [3.93, 9.38, 31.11], [1.48, 9.38, 31.11], [0.26, 7.2, 30.22], [2.71, 1.74, 30.22], [0.26, 2.81, 29.26], [2.71, 6.13, 29.26], [0.25, 0.25, 28.81], [2.71, 8.68, 28.81], [2.71, 3.7, 28.27], [0.26, 5.24, 28.27], [2.71, 1.23, 27.74], [0.26, 7.71, 27.74], [2.71, 6.67, 26.87], [0.26, 2.27, 26.87], [1.48, 9.37, 26.14], [3.94, 9.38, 26.14], [1.48, 4.47, 26.14], [3.94, 4.47, 26.14], [2.71, 2.27, 25.4], [0.26, 6.66, 25.41], [2.71, 7.74, 24.56], [0.26, 1.2, 24.54], [2.71, 5.25, 24.0], [0.26, 3.69, 24.0], [0.26, 8.62, 23.51], [2.71, 0.31, 23.5], [0.25, 6.12, 22.94], [2.7, 2.82, 22.99], [0.25, 1.75, 22.06], [2.71, 7.19, 22.13], [3.93, 4.43, 21.41], [1.47, 4.45, 21.39], [3.93, 9.36, 21.33], [1.47, 9.38, 21.32], [0.27, 7.2, 20.58], [2.7, 1.79, 20.68], [0.24, 2.8, 19.74], [2.77, 6.14, 19.9], [2.63, 3.79, 18.83], [0.2, 5.15, 18.93]], "largest_force_eV_per_A": 0.061}, "notes_on_the_results": {"warnings": ["The joined cell has rearranged, moving an atom of Cu in MgCu₂ by 2.9 Å, and another search could end elsewhere."]}, "run_times": ["structure search with the learned potential PET-MAD and D3 (90 atoms): 209 s on 16 vCPUs (AMD EPYC).", "r²SCAN+rVV10 relaxation of a slab in our DFT code, 7 runs (42 to 90 atoms): 36 to 341 s each on 16 vCPUs (Intel Xeon).", "r²SCAN+rVV10 single point of a slab in our DFT code, 7 runs (42 to 90 atoms): 82 to 508 s each on 16 vCPUs (Intel Xeon)."]}